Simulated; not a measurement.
{"formula": "HoPdSn", "space_group": "Pnma", "property": "Mössbauer parameters", "of": {"nucleus": "119Sn"}, "method": {"name": "r²SCAN", "program": "our DFT code", "known_error": "In our tests its isomer shifts missed 27 measured ones by 0.12 mm/s on average, and its splittings were typically a quarter off, and too large for tin(II)."}, "notes": ["The parameters are for atoms at rest. Velocities are for the γ ray of 23.87 keV. The splitting has the sign of eQVzz, for the excited level's tabulated quadrupole moment Q of −132 mb (Stone, IAEA, INDC(NDS)-0833, 2021).", "The isomer shift is against CaSnO₃ or SnO₂, from the density at the nucleus by a straight line that is fitted to the measured shifts of 27 sites. How well it ranks similar crystals hasn't been tested. Any hyperfine field from the 4f moments of Ho is left out.", "Spin–orbit coupling is left out, which can move the gradients at and beside Sn. In our tests it moved some heavy elements' by next to nothing, and Bi's in Bi₂Se₃ by over half.", "The remaining notes are on the crystal's structure and ground state.", "A real form can lie above another if it is made at high pressure or temperature. DFT can also misrank two forms, as r²SCAN puts rutile above anatase, and hcp Co above bcc.", "Ho is calculated as trivalent, with its 4f electrons held in the core, so their moment and levels are left out. Its PAW file is pslibrary's, regenerated with an added f projector that was set by agreement with VASP.", "The ground state's values with spin–orbit coupling are our DFT code's without it, plus the changes that VASP finds in r²SCAN, since our DFT code can't add it with our PAW files that hold 4f electrons in the core."], "values": {"sites": {"Sn": {"isomer_shift_mm_per_s": 1.65, "quadrupole_splitting_mm_per_s": -0.98, "Vzz_1e21_V_per_m2": 11.8, "asymmetry": 0.01, "Vzz_axis": "at 84° to its shortest bond (to Pd)"}}}, "structure": {"cell": {"a": 7.153, "b": 4.606, "c": 7.899}, "sites": [["Ho", "4c", -0.0093, 0.25, 0.2077], ["Pd", "4c", 0.2035, 0.25, 0.5829], ["Sn", "4c", 0.3032, 0.25, 0.9117]], "relaxed_in": "r²SCAN", "starting_structure": "a measured one from the Crystallography Open Database"}, "ground_state": {"method": "r²SCAN", "program": "our DFT code", "energy_above_hull_meV_per_atom": 10, "magnetic_order_without_4f_moments": "none"}, "notes_on_the_results": {"notes": ["By Löwdin's projections, Sn's valence shell holds 1.33 s and 3.15 p electrons, of which the p orbital along the axis of Vzz holds 0.99 electrons, and the two across it 1.08 each on average. These counts move charge from anions to cations, so they compare only between sites with like neighbours, and to about 0.03 electron. In our tests an imbalance of under 0.2 electron followed the gradient poorly. In a few test crystals an s electron was worth about +3.6 mm/s of shift, and a p electron −0.4.", "The remaining notes are on the crystal's structure and ground state.", "The crystal lies 10 meV per atom above another structure of this formula, one built by analogy with a form of HoPtSn, in space group P-62m."]}, "run_times": {"this_property": ["Our DFT code, r²SCAN single point with electric field gradients, 2 runs (12 atoms): 12 s (350 k-points) and 21 s (672 k-points) on 16 vCPUs (AMD EPYC).", "Our DFT code, r²SCAN single point (12 atoms, 350 k-points): 18 s on 16 vCPUs (AMD EPYC).", "Together these used 14 vCPU-minutes."]}}